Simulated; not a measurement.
{"material": "amorphous SiO₂/largely crystalline HfO₂ with an oxide layer of 75% Lu and 25% Ho", "family": "dipole layers between amorphous silica and largely crystalline hafnia", "design": {"dopant": "Ho", "codopant": "Lu", "share": 75}, "added_cations_1e14_per_cm2": {"Ho": 1.81, "Lu": 5.44}, "method": "Learned potentials made this structure. NEP89 quenched the two films, and PET-MAD relaxed them, and then, with every mass set to 25 u, melted the middle of the stack at 5000 K, held it at 3200 K for 4.5 ps, cooled it to 1400 K in 9 ps and then to 100 K, and relaxed it. r²SCAN in our DFT code at 500 eV (PAW, Γ point, dipole correction) then relaxed it for up to 12 steps, towards 0.12 eV/Å. Atoms tagged 0 stayed where the potentials put them, and those tagged 2 moved as one body. The undoped stacks' and crystalline oxides' values were calculated beforehand in our DFT code, with the same PAW files. A threshold shift is the vacuum step of a blank, which is the same stack with a layer of HfO₂, less this stack's. The learned potential is poor for open 4f shells, so it melted Y in place of Ho, and only the DFT relaxation tells the two apart. There Ho is trivalent, with its 4f electrons held in the core, so their levels are left out of the gap.", "check_against_measurements": "This method missed its check: for six elements, differences between mean shifts were 0.32 V off, where 0.25 was allowed and predicting no change gives 0.44. That supports a large change's direction, and not its size. The other quantities are unchecked. No measured shift was compared for Ho. No measured shift was compared for Lu.", "limits": "There is no silicon channel, gate metal or fixed charge, and the layer was put at the interface by hand. The potentials have no explicit long-range electrostatics. PET-MAD's energies favour large dipoles more than r²SCAN's do, so it probably exaggerates differences between layers. The slab's free faces can set its gap. The melt's height is fixed by an assumed volume for each oxide, which the added thickness mostly repeats.", "note": "This is one small glass. Its step scatters from glass to glass by 0.6 to 1.2 V, depending on the layer, so only the mean of many is a prediction. A state's shares are as our DFT code divides it among the atoms, and another division would give other shares.", "caution": "Some of these results are doubtful; see the notes after them.", "zero_of_the_shifts": "The blank only adds HfO₂ to HfO₂, which should shift nothing, yet its vacuum step lies 0.26 ± 0.05 V from that of the stack with no layer, for an unknown cause. So the zero of these shifts is unsure by about that much, and those from the blank were mostly more negative than the measured ones. This layer's mean shift is negative from the blank and positive from the stack with no layer, so the calculation doesn't show which way it moves a threshold.", "threshold_shift_of_all_cells_V": {"mean": -0.136, "standard_error": 0.077, "cells": 128, "mean_from_the_stack_with_no_layer": 0.129}, "r2SCAN": {"vacuum_step_hafnia_less_silica_eV": -0.479, "slab_gap_eV": 4.342, "highest_filled_state_shares": {"O": 0.95, "Si": 0.0, "Hf": 0.04, "Ho": 0.0, "Lu": 0.01}, "lowest_empty_state_shares": {"O": 0.61, "Si": 0.11, "Hf": 0.2, "Ho": 0.01, "Lu": 0.07}, "threshold_shift_V": -1.143, "largest_force_left_eV_per_angstrom": 0.116, "dopants": {"Ho": {"effective_coordination_number": 5.68, "oxygen_bond_angstrom": 2.25, "share_of_its_oxygens_on_Si": 0.17, "share_of_its_oxygens_on_Hf": 0.92}, "Lu": {"effective_coordination_number": 5.41, "oxygen_bond_angstrom": 2.215, "share_of_its_oxygens_on_Si": 0.34, "share_of_its_oxygens_on_Hf": 0.76}}, "Si_O_Si_bridges": 43, "oxygens_on_one_Si": 10, "O_O_bonds": 0}, "structure_from_the_learned_potentials": {"cell_angstrom": [10.5, 10.5, 29.0], "elements": "O Si O Si O O O Si Si Si Si O O O O O O O Si O O O O O O O O Si Si O O O Si Si Si Si O O O O O Si O Si Si O O Si O O O Si Si Si O O Si O O O O O O O O O O Si Si O O Si O O O O Hf O Hf O Hf O O O O O O O Hf O O O O Hf O Hf Hf Hf Hf Hf O O O O O O O O Hf Hf O O O O O O O O Hf Hf O O Hf O Hf O O Hf O Hf O Hf O O Hf O Hf O Hf Hf O Hf O O Ho O Lu O Lu Ho O Lu O Lu O O Lu O O O Lu O O O", "tags": "11100011011101111000110011011101001011001111000111100000000100000100000112211211111112122112122122112222121111211122211212222222211211212212112211111111111111111111", "positions_angstrom": [[7.934, 5.442, 12.179], [3.158, 1.763, 12.22], [6.397, 2.439, 10.007], [8.991, 2.382, 6.473], [5.299, 9.043, 7.372], [9.316, 6.219, 5.387], [8.546, 6.785, 15.901], [8.636, 0.999, 11.878], [4.609, 7.704, 7.955], [1.674, 4.323, 11.627], [6.094, 2.556, 11.605], [1.755, 9.804, 9.761], [9.418, 9.768, 7.735], [0.047, 4.206, 11.846], [6.974, 5.472, 9.804], [2.596, 7.52, 10.903], [4.053, 5.488, 9.681], [3.86, 3.095, 8.261], [1.38, 1.75, 6.832], [6.755, 5.609, 5.38], [7.858, 9.266, 16.38], [4.7, 7.941, 9.532], [10.026, 8.776, 5.386], [5.055, 3.831, 6.121], [5.749, 4.108, 11.867], [8.516, 0.976, 10.229], [8.08, 2.36, 7.827], [4.087, 6.864, 10.554], [9.538, 5.522, 11.731], [7.413, 2.034, 12.388], [10.437, 7.407, 7.585], [10.142, 1.371, 12.236], [5.292, 5.45, 6.053], [2.692, 6.386, 6.404], [2.52, 0.644, 9.415], [8.342, 5.941, 9.013], [5.304, 6.584, 11.634], [9.532, 5.683, 10.095], [0.071, 2.704, 6.746], [8.96, 0.892, 5.769], [2.037, 4.161, 10.032], [9.193, 8.279, 16.136], [2.201, 5.564, 12.545], [1.323, 8.62, 10.722], [9.948, 10.167, 6.236], [8.339, 5.241, 7.572], [8.464, 3.611, 5.554], [7.471, 1.551, 9.131], [1.007, 8.981, 12.254], [10.124, 8.414, 17.509], [4.803, 1.754, 12.236], [4.161, 2.634, 6.738], [5.199, 0.071, 7.887], [8.218, 5.172, 5.953], [0.951, 0.298, 6.234], [2.693, 2.35, 6.067], [10.4, 7.28, 5.954], [2.547, 5.174, 7.497], [3.906, 0.121, 8.866], [10.405, 8.275, 9.995], [8.208, 7.57, 8.854], [5.4, 6.366, 7.42], [3.919, 6.022, 5.37], [6.625, 0.3, 8.595], [1.715, 1.569, 8.396], [2.692, 1.489, 10.741], [4.995, 1.237, 6.761], [9.597, 8.398, 8.585], [3.162, 4.442, 8.825], [3.12, 7.67, 7.298], [1.366, 6.71, 5.552], [6.496, 5.457, 11.355], [3.331, 2.606, 15.204], [1.871, 9.67, 23.626], [1.872, 6.172, 23.63], [9.18, 0.973, 14.997], [10.249, 4.438, 19.47], [1.87, 2.669, 23.626], [3.778, 0.609, 15.027], [8.006, 1.772, 17.678], [9.507, 2.292, 16.338], [0.176, 6.369, 19.966], [1.468, 3.979, 18.419], [2.955, 6.093, 19.147], [0.337, 1.335, 17.602], [4.276, 4.422, 21.616], [5.11, 7.957, 17.672], [9.526, 4.428, 21.615], [3.022, 7.921, 23.202], [5.517, 9.495, 19.96], [8.386, 4.197, 18.984], [9.53, 7.92, 21.617], [3.058, 4.672, 16.677], [3.018, 0.92, 23.199], [6.797, 0.923, 21.813], [7.864, 5.376, 17.53], [0.436, 9.67, 22.097], [5.687, 6.172, 22.101], [1.687, 5.873, 17.472], [6.711, 9.109, 18.209], [9.523, 0.926, 21.614], [1.551, 4.422, 21.812], [9.562, 9.674, 23.565], [9.56, 2.674, 23.566], [7.812, 7.234, 18.513], [9.564, 6.172, 23.572], [5.846, 1.604, 15.438], [5.728, 0.414, 17.924], [9.469, 8.028, 19.489], [3.966, 8.07, 15.822], [6.801, 4.423, 21.81], [10.117, 5.473, 17.53], [3.807, 6.607, 14.583], [5.399, 6.315, 19.98], [4.272, 0.921, 21.616], [7.123, 6.171, 23.629], [4.313, 9.673, 23.574], [10.127, 6.446, 12.921], [2.222, 2.675, 16.98], [8.268, 0.922, 23.198], [10.134, 8.703, 14.894], [4.313, 6.169, 23.57], [8.272, 7.921, 23.2], [1.556, 7.921, 21.81], [3.019, 4.419, 23.2], [7.12, 2.674, 23.627], [6.803, 7.92, 21.812], [5.683, 2.673, 22.1], [7.122, 9.67, 23.627], [4.453, 0.776, 19.485], [8.342, 3.971, 15.999], [5.684, 9.671, 22.101], [5.52, 2.54, 19.981], [8.164, 9.621, 19.459], [0.433, 2.672, 22.097], [2.493, 7.848, 17.329], [8.27, 4.422, 23.2], [1.547, 0.921, 21.81], [6.104, 2.344, 17.268], [0.435, 6.173, 22.1], [0.134, 2.593, 20.084], [4.018, 7.759, 19.442], [4.278, 7.927, 21.619], [4.31, 2.671, 23.569], [9.356, 0.99, 19.404], [2.586, 9.112, 14.839], [2.927, 4.642, 14.524], [3.058, 9.785, 19.264], [1.447, 9.744, 17.859], [9.829, 5.266, 14.94], [2.504, 3.214, 12.552], [7.211, 0.046, 14.68], [8.294, 10.182, 12.796], [1.622, 7.416, 13.649], [1.284, 6.06, 15.318], [2.668, 0.577, 16.645], [0.17, 10.437, 13.635], [0.619, 3.331, 15.627], [6.032, 4.381, 17.616], [2.635, 0.719, 13.322], [4.506, 4.473, 19.305], [5.196, 9.57, 15.084], [3.961, 2.381, 18.108], [0.254, 9.633, 19.806]]}, "structure_after_r2SCAN": {"cell_angstrom": [10.5, 10.5, 29.0], "elements": "O Si O Si O O O Si Si Si Si O O O O O O O Si O O O O O O O O Si Si O O O Si Si Si Si O O O O O Si O Si Si O O Si O O O Si Si Si O O Si O O O O O O O O O O Si Si O O Si O O O O Hf O Hf O Hf O O O O O O O Hf O O O O Hf O Hf Hf Hf Hf Hf O O O O O O O O Hf Hf O O O O O O O O Hf Hf O O Hf O Hf O O Hf O Hf O Hf O O Hf O Hf O Hf Hf O Hf O O Ho O Lu O Lu Ho O Lu O Lu O O Lu O O O Lu O O O", "tags": "11100011011101111000110011011101001011001111000111100000000100000100000112211211111112122112122122112222121111211122211212222222211211212212112211111111111111111111", "positions_angstrom": [[8.018, 5.47, 12.148], [3.26, 1.686, 12.147], [6.452, 2.458, 9.978], [8.991, 2.382, 6.473], [5.299, 9.043, 7.372], [9.316, 6.219, 5.387], [9.078, 6.548, 15.55], [8.744, 0.938, 11.76], [4.609, 7.704, 7.955], [1.769, 4.291, 11.601], [6.215, 2.537, 11.582], [1.732, 9.687, 9.508], [9.418, 9.768, 7.735], [0.144, 4.204, 11.909], [6.99, 5.459, 9.811], [2.589, 7.438, 10.773], [4.101, 5.432, 9.675], [3.86, 3.095, 8.261], [1.38, 1.75, 6.832], [6.755, 5.609, 5.38], [8.351, 9.002, 16.11], [4.721, 7.906, 9.532], [10.026, 8.776, 5.386], [5.055, 3.831, 6.121], [5.847, 4.078, 11.918], [8.608, 0.972, 10.119], [8.08, 2.36, 7.827], [4.118, 6.806, 10.539], [9.612, 5.526, 11.68], [7.569, 2.026, 12.296], [10.437, 7.407, 7.585], [10.256, 1.305, 12.11], [5.292, 5.45, 6.053], [2.692, 6.386, 6.404], [2.485, 0.572, 9.365], [8.342, 5.941, 9.013], [5.338, 6.552, 11.614], [9.572, 5.614, 10.04], [0.071, 2.704, 6.746], [8.96, 0.892, 5.769], [2.028, 4.131, 9.993], [9.68, 8.039, 15.831], [2.443, 5.516, 12.426], [1.362, 8.57, 10.579], [9.948, 10.167, 6.236], [8.339, 5.241, 7.572], [8.464, 3.611, 5.554], [7.495, 1.542, 9.108], [1.188, 9.043, 12.088], [10.646, 8.107, 17.182], [4.902, 1.69, 12.122], [4.161, 2.634, 6.738], [5.199, 0.071, 7.887], [8.218, 5.172, 5.953], [0.951, 0.298, 6.234], [2.693, 2.35, 6.067], [10.4, 7.28, 5.954], [2.547, 5.174, 7.497], [3.906, 0.121, 8.866], [10.384, 8.232, 9.996], [8.208, 7.57, 8.854], [5.4, 6.366, 7.42], [3.919, 6.022, 5.37], [6.625, 0.3, 8.595], [1.715, 1.569, 8.396], [2.634, 1.305, 10.754], [4.995, 1.237, 6.761], [9.597, 8.398, 8.585], [3.162, 4.442, 8.825], [3.12, 7.67, 7.298], [1.366, 6.71, 5.552], [6.558, 5.449, 11.378], [3.812, 2.429, 14.908], [2.391, 9.375, 23.262], [2.392, 5.877, 23.266], [9.515, 0.784, 14.78], [10.675, 4.151, 19.125], [2.39, 2.375, 23.262], [4.25, 0.427, 14.76], [8.473, 1.517, 17.463], [9.917, 2.068, 16.117], [0.688, 6.076, 19.571], [1.911, 3.717, 18.108], [3.422, 5.829, 18.871], [0.793, 1.034, 17.273], [4.796, 4.128, 21.253], [5.621, 7.693, 17.354], [10.046, 4.133, 21.252], [3.542, 7.626, 22.838], [6.01, 9.205, 19.623], [8.805, 3.982, 18.639], [10.05, 7.625, 21.253], [3.485, 4.429, 16.428], [3.538, 0.626, 22.835], [7.317, 0.628, 21.449], [8.277, 5.139, 17.184], [0.956, 9.375, 21.733], [6.207, 5.877, 21.737], [2.127, 5.656, 17.22], [7.204, 8.841, 17.918], [10.043, 0.632, 21.25], [2.071, 4.128, 21.448], [10.082, 9.379, 23.201], [10.08, 2.38, 23.202], [8.317, 6.976, 18.172], [10.084, 5.877, 23.208], [6.251, 1.391, 15.227], [6.203, 0.126, 17.596], [9.961, 7.743, 19.152], [4.495, 7.794, 15.531], [7.321, 4.128, 21.447], [10.573, 5.16, 17.148], [4.722, 6.218, 14.507], [5.898, 6.029, 19.61], [4.792, 0.627, 21.252], [7.643, 5.877, 23.266], [4.833, 9.378, 23.21], [10.297, 6.477, 12.775], [2.664, 2.455, 16.663], [8.788, 0.628, 22.834], [10.623, 8.615, 14.638], [4.833, 5.875, 23.206], [8.792, 7.626, 22.837], [2.076, 7.626, 21.446], [3.539, 4.125, 22.836], [7.64, 2.379, 23.264], [7.323, 7.626, 21.448], [6.203, 2.378, 21.736], [7.642, 9.376, 23.263], [4.928, 0.487, 19.143], [8.79, 3.74, 15.684], [6.204, 9.376, 21.737], [6.064, 2.245, 19.575], [8.673, 9.334, 19.154], [0.953, 2.378, 21.733], [3.014, 7.592, 17.059], [8.79, 4.128, 22.836], [2.067, 0.626, 21.446], [6.568, 2.106, 17.07], [0.955, 5.878, 21.737], [0.592, 2.312, 19.726], [4.507, 7.483, 19.102], [4.798, 7.633, 21.255], [4.83, 2.377, 23.205], [9.884, 0.665, 19.076], [3.095, 8.775, 14.486], [3.515, 4.55, 14.292], [3.549, 9.511, 18.936], [1.947, 9.465, 17.535], [10.359, 4.954, 14.72], [2.614, 3.14, 12.451], [7.573, -0.196, 14.496], [8.321, 10.082, 12.53], [1.724, 7.415, 13.473], [1.785, 5.9, 15.078], [3.136, 0.335, 16.324], [0.598, 10.526, 13.488], [1.043, 3.044, 15.334], [6.467, 4.142, 17.286], [2.799, 0.623, 13.258], [4.934, 4.211, 18.968], [5.636, 9.356, 14.831], [4.386, 2.109, 17.818], [0.761, 9.344, 19.458]]}, "notes_on_the_results": {"known_limit": "Where our DFT code holds a lanthanide's 4f shell in the core, it uses pslibrary's PAW files with an added f projector. That projector was set by agreement with VASP, so a repeat in VASP isn't wholly independent. "}, "run_times": ["melt and quench of 2 cells with the learned potential PET-MAD, 64 runs (164 atoms): 2,231 to 6,120 s each on 4 vCPUs (AMD EPYC, Intel Xeon).", "r²SCAN relaxation in our DFT code, 128 runs (164 atoms): 119 to 1,340 s each on 16 vCPUs (AMD EPYC, Intel Xeon).", "HSE06 single point in our DFT code, 4 runs (164 atoms): 562 to 1,025 s each on 16 vCPUs (AMD EPYC, Intel Xeon)."]}